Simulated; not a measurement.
{"material": "Zr₅Pb₃ on GaN(000-1)", "family": "contacts to nitride semiconductors", "design": {"semiconductor": "GaN", "face": "(000-1)", "contact": "Zr5Pb3"}, "name": "Zr₅Pb₃ on GaN(000-1)", "semiconductor": "GaN", "semiconductor_face": "(000-1)", "contact": "Zr5Pb3", "contact_structure": "relaxed from COD 1522609", "contact_space_group": "P6_3/mcm", "spin": "none, so any magnetic order is left out", "terminating_element": null, "segregated_element": null, "method": "Periodic cells of alternating semiconductor and contact, each with two interfaces and its own orientation of the contact, which takes the strain. The learned potential PET-MAD chose each cell's endings and arrangement. Our DFT code then relaxed all but the semiconductor's middle in r²SCAN (PAW, 480 eV). A barrier joins r²SCAN's Fermi level to the bulk's HSE06 band edges through the electrostatic potential in that middle, with spin–orbit coupling in the valence edge. It is the named face's, and the interface energy is the mean of that face's and the opposite one's. The interface energy is against the bulk semiconductor and the strained contact, whose strain energy is the learned potential's, at the chemical potentials given, which are in the middle of any range that is left free, and against the pure element for any added atoms. That with no reservoir has each cell at the potentials that favour it least, of those that the two crystals allow. A relaxation has settled once its forces are under 0.12 eV/Å and the next step promises under 0.03 eV, or once they are under 0.35 eV/Å and two steps have gained under 0.03 eV.", "check_against_measurements": {"summary": "This method failed its comparison with measurements on such contacts. Against published electron barriers of 13 contacts on GaN and AlN, it was 1.16 eV off (root mean square), though studies of n-type and p-type layers differ by more than that among themselves. Within one study, the difference between two contacts was 1.00 eV off, which is worse than the 0.42 eV of predicting none. AlGaN₂, BN, most compounds and interface energies are unchecked. That comparison came before the search was made to favour stoichiometric faces, and a rerun of most of its cases was still worse than predicting none. The calculated gaps of GaN and AlN are 3.15 and 5.61 eV, against a measured 3.43 (Liu et al., MRS Proceedings) and 6.02 (Physical Review B 82, 075208, 2010). So these values are this method's, and aren't known to be a real contact's.", "properties": {}}, "notes": ["on this polar face the barrier is rough, as the potential's slope in the semiconductor's middle is followed in a straight line to the face", "every interface is clean and at 0 K; the search lets the outer 3 to 4 Å of each crystal mix, which for a reactive metal can take up most or all of the contact, as that may be only 11 Å thick", "the search is short and can miss the lowest arrangement, and the barriers have no image lowering or band bending", "the k-mesh is shifted to leave out the zone's centre, so states at a band's very edge aren't sampled; a negative barrier means that the Fermi level lies in the band, and its size is rough", "VASP supplied the band edges' small steps from the k-mesh to the true extrema, and the spin–orbit shift", "in choosing the cells, any more or less N than a stoichiometric face has was priced at whichever end of the semiconductor's range of chemical potentials favours it least", "the search could add or remove outer atoms, so the element that meets the contact needn't be the one that usually ends this face"], "caution": "Some of these results are doubtful; see the notes after them.", "electron_barrier_eV": 0.49, "hole_barrier_eV": 2.67, "hse06_band_gap_eV": 3.15, "interface_energy_J_per_m2": 0.23, "interface_energy_with_no_reservoir_J_per_m2": 0.86, "values_are": "means over the cells", "cells_without_a_result": 0, "barrier_standard_error_eV": 0.27, "barrier_standard_error_is": "from the 0.27 eV by which such a contact's cells usually scatter", "chemical_potentials_against_the_elements_eV": {"Ga": -0.65, "N": -0.65, "Zr": -0.31, "Pb": -0.51}, "cells": [{"contact_face": "(0001)", "contact_strains_percent": [-2.2, -2.2], "area_angstrom2": 61.6, "formula": "Ga55N61Pb15Zr28", "electron_barrier_eV": 0.49, "hole_barrier_eV": 2.67, "interface_energy_J_per_m2": 0.23, "rough_electron_barrier_at_the_opposite_face_eV": 0.93, "depth_of_the_deepest_atom_whose_bonding_differs_from_the_bulks_angstrom": 5.1, "k_mesh": [4, 4, 1], "largest_force_eV_per_angstrom": 0.07, "relaxation_settled": true, "thickest_mixed_layer_angstrom": 1.8, "contact_atoms": 43, "contact_atoms_over_3.6_angstrom_from_the_semiconductors": 26, "structure_from_the_learned_potential": {"lattice_angstrom": [[6.377, 5.523, 0.0], [-7.971, 2.761, 0.0], [-1.74, -1.372, 38.547]], "species": ["Zr", "Zr", "Pb", "Pb", "Zr", "Pb", "Zr", "Zr", "N", "Zr", "Zr", "N", "N", "N", "N", "Zr", "Ga", "N", "N", "Ga", "Ga", "N", "N", "Ga", "N", "Ga", "N", "N", "Ga", "Ga", "Ga", "Ga", "Ga", "Ga", "Ga", "Ga", "Ga", "N", "N", "N", "N", "N", "N", "N", "Ga", "Ga", "Ga", "Ga", "Ga", "Ga", "Ga", "N", "N", "N", "N", "N", "N", "N", "Ga", "Ga", "Ga", "Ga", "Ga", "Ga", "Ga", "N", "N", "N", "N", "N", "N", "N", "Ga", "Ga", "Ga", "Ga", "Ga", "Ga", "Ga", "N", "N", "N", "N", "N", "N", "N", "Ga", "Ga", "Ga", "Ga", "Ga", "Ga", "Ga", "N", "N", "N", "N", "N", "N", "N", "Ga", "Ga", "Ga", "Ga", "Ga", "Ga", "Ga", "N", "N", "N", "N", "N", "N", "N", "Ga", "Ga", "Ga", "Ga", "Ga", "Zr", "N", "N", "N", "N", "N", "N", "N", "Ga", "Zr", "Zr", "Zr", "Zr", "Pb", "Pb", "Pb", "Zr", "Zr", "Pb", "Pb", "Zr", "Pb", "Zr", "Zr", "Zr", "Zr", "Pb", "Pb", "Zr", "Pb", "Zr", "Zr", "Zr", "Zr", "Pb", "Pb", "Zr", "Pb", "Zr", "Zr"], "cartesian_positions_angstrom": [[3.468, 6.21, -14.502], [-1.262, 5.138, -14.409], [5.826, 5.072, -13.45], [1.359, 4.85, -13.066], [-5.712, 2.426, -12.883], [-2.855, 3.167, -12.837], [3.37, 2.783, -12.583], [-0.106, 2.684, -11.688], [1.857, 1.545, -11.827], [-1.381, 5.832, -11.062], [3.992, 5.68, -11.047], [0.262, 7.147, -11.074], [4.292, 3.578, -10.856], [-0.65, 4.074, -10.328], [-0.625, 1.018, -10.328], [-6.595, 3.326, -10.0], [3.441, 3.56, -9.021], [3.332, 5.58, -9.042], [1.702, 2.638, -9.038], [0.062, 3.783, -8.56], [-1.389, 0.982, -8.383], [-4.755, 2.799, -7.593], [-3.164, 5.624, -7.696], [2.014, 6.23, -7.69], [-7.826, 2.906, -7.536], [-3.11, 3.718, -7.819], [0.185, 5.463, -7.552], [-1.468, 2.772, -7.636], [-1.374, 6.529, -8.278], [-6.235, 4.281, -7.425], [-4.783, 2.736, -5.461], [-3.226, 5.599, -5.592], [-1.524, 2.737, -5.56], [0.007, 5.488, -5.556], [-0.001, -0.002, -5.518], [1.629, 2.749, -5.451], [3.144, 5.575, -5.604], [-6.374, 3.612, -4.803], [3.196, 3.728, -4.874], [-3.159, 3.704, -4.995], [-1.602, 6.426, -4.949], [-1.593, 0.924, -4.901], [0.015, 3.67, -4.876], [1.541, 6.452, -4.828], [-6.377, 3.682, -2.917], [3.188, 3.682, -2.917], [-3.188, 3.682, -2.917], [-1.594, 6.443, -2.917], [-1.594, 0.92, -2.917], [0.0, 3.682, -2.917], [1.594, 6.443, -2.917], [-4.783, 2.761, -2.277], [-3.188, 5.522, -2.277], [-1.594, 2.761, -2.277], [0.0, 5.522, -2.277], [0.0, 0.0, -2.277], [1.594, 2.761, -2.277], [3.188, 5.522, -2.277], [-4.783, 2.761, -0.32], [-3.188, 5.522, -0.32], [-1.594, 2.761, -0.32], [0.0, 5.522, -0.32], [0.0, 0.0, -0.32], [1.594, 2.761, -0.32], [3.188, 5.522, -0.32], [-6.377, 3.682, 0.32], [3.188, 3.682, 0.32], [-3.188, 3.682, 0.32], [-1.594, 6.443, 0.32], [-1.594, 0.92, 0.32], [0.0, 3.682, 0.32], [1.594, 6.443, 0.32], [-6.377, 3.682, 2.277], [3.188, 3.682, 2.277], [-3.188, 3.682, 2.277], [-1.594, 6.443, 2.277], [-1.594, 0.92, 2.277], [0.0, 3.682, 2.277], [1.594, 6.443, 2.277], [-4.783, 2.761, 2.917], [-3.188, 5.522, 2.917], [-1.594, 2.761, 2.917], [0.0, 5.522, 2.917], [0.0, 0.0, 2.917], [1.594, 2.761, 2.917], [3.188, 5.522, 2.917], [-4.775, 2.771, 4.861], [-3.188, 5.514, 4.865], [-1.603, 2.767, 4.862], [-0.002, 5.532, 4.86], [0.001, 0.006, 4.848], [1.591, 2.758, 4.862], [3.2, 5.525, 4.862], [-6.381, 3.671, 5.519], [3.19, 3.679, 5.504], [-3.188, 3.681, 5.558], [-1.605, 6.458, 5.512], [-1.578, 0.926, 5.522], [-0.006, 3.685, 5.495], [1.601, 6.45, 5.493], [-1.63, 6.479, 7.437], [1.6, 6.474, 7.418], [-0.028, 3.674, 7.42], [-1.546, 0.942, 7.456], [3.2, 3.678, 7.431], [-6.374, 3.64, 7.451], [-3.188, 3.674, 7.528], [-0.022, 5.543, 8.001], [1.586, 2.741, 8.018], [3.212, 5.544, 8.025], [-1.586, 8.283, 8.232], [-3.185, 5.547, 8.166], [-1.575, 2.75, 8.161], [-4.802, 2.752, 8.16], [-0.059, 5.586, 9.875], [1.536, 2.69, 9.899], [3.25, 5.625, 9.907], [-1.568, 2.772, 10.149], [-4.787, 2.721, 10.147], [-3.205, 5.541, 10.329], [-3.193, 3.596, 10.644], [0.054, 3.751, 10.614], [1.589, 6.363, 10.608], [2.976, 3.803, 10.642], [-1.611, 0.903, 10.839], [-6.348, 3.753, 10.845], [-1.408, 6.474, 10.973], [-7.93, 2.787, 10.227], [1.512, 4.666, 11.878], [-1.775, 0.738, 12.98], [-6.459, 4.007, 12.993], [-1.269, 6.522, 13.189], [3.845, 3.422, 13.548], [-4.788, 1.723, 13.589], [-0.6, 3.293, 13.616], [-3.172, 3.77, 14.849], [1.611, 4.653, 15.008], [-3.116, 1.182, 16.428], [-0.953, 5.077, 16.45], [-0.343, 2.056, 16.659], [2.556, 2.23, 16.502], [4.858, 4.266, 16.538], [-6.04, 2.16, 16.664], [-3.121, 3.737, 17.969], [1.633, 4.712, 17.993], [-0.562, 3.383, 19.517], [-4.725, 1.769, 19.55], [-1.851, 0.754, 19.415], [3.915, 3.408, 19.429], [-1.135, 6.388, 19.454], [1.594, 1.412, 19.615], [1.717, 4.683, 21.016], [-3.092, 3.834, 21.03], [-2.991, 1.233, 22.46], [-0.838, 5.133, 22.495], [-0.226, 2.118, 22.412], [2.675, 2.312, 22.595], [5.02, 4.358, 22.218], [-5.885, 2.214, 22.526]]}, "structure_relaxed_in_r2scan": {"lattice_angstrom": [[6.377, 5.523, 0.0], [-7.971, 2.761, 0.0], [-1.758, -1.373, 38.497]], "species": ["Zr", "Zr", "Pb", "Pb", "Zr", "Pb", "Zr", "Zr", "N", "Zr", "Zr", "N", "N", "N", "N", "Zr", "Ga", "N", "N", "Ga", "Ga", "N", "N", "Ga", "N", "Ga", "N", "N", "Ga", "Ga", "Ga", "Ga", "Ga", "Ga", "Ga", "Ga", "Ga", "N", "N", "N", "N", "N", "N", "N", "Ga", "Ga", "Ga", "Ga", "Ga", "Ga", "Ga", "N", "N", "N", "N", "N", "N", "N", "Ga", "Ga", "Ga", "Ga", "Ga", "Ga", "Ga", "N", "N", "N", "N", "N", "N", "N", "Ga", "Ga", "Ga", "Ga", "Ga", "Ga", "Ga", "N", "N", "N", "N", "N", "N", "N", "Ga", "Ga", "Ga", "Ga", "Ga", "Ga", "Ga", "N", "N", "N", "N", "N", "N", "N", "Ga", "Ga", "Ga", "Ga", "Ga", "Ga", "Ga", "N", "N", "N", "N", "N", "N", "N", "Ga", "Ga", "Ga", "Ga", "Ga", "Zr", "N", "N", "N", "N", "N", "N", "N", "Ga", "Zr", "Zr", "Zr", "Zr", "Pb", "Pb", "Pb", "Zr", "Zr", "Pb", "Pb", "Zr", "Pb", "Zr", "Zr", "Zr", "Zr", "Pb", "Pb", "Zr", "Pb", "Zr", "Zr", "Zr", "Zr", "Pb", "Pb", "Zr", "Pb", "Zr", "Zr"], "cartesian_positions_angstrom": [[3.489, 6.209, -14.491], [-1.261, 5.082, -14.444], [5.819, 4.991, -13.453], [1.349, 4.815, -13.088], [-5.73, 2.436, -12.806], [-2.862, 3.158, -12.834], [3.356, 2.773, -12.556], [-0.088, 2.69, -11.64], [1.826, 1.513, -11.805], [-1.403, 5.804, -11.052], [3.95, 5.66, -11.026], [0.21, 7.136, -11.042], [4.264, 3.562, -10.829], [-0.659, 4.074, -10.283], [-0.693, 1.027, -10.314], [-6.674, 3.298, -9.974], [3.422, 3.556, -8.995], [3.298, 5.597, -9.032], [1.68, 2.617, -9.026], [0.062, 3.781, -8.532], [-1.393, 0.98, -8.382], [-4.744, 2.8, -7.568], [-3.16, 5.621, -7.666], [2.0, 6.244, -7.696], [-7.819, 2.902, -7.518], [-3.101, 3.721, -7.829], [0.183, 5.469, -7.526], [-1.468, 2.769, -7.604], [-1.386, 6.516, -8.299], [-6.236, 4.266, -7.422], [-4.777, 2.743, -5.462], [-3.224, 5.6, -5.597], [-1.524, 2.736, -5.558], [0.008, 5.495, -5.553], [0.002, -0.002, -5.526], [1.63, 2.76, -5.462], [3.139, 5.58, -5.597], [-6.374, 3.621, -4.798], [3.2, 3.731, -4.864], [-3.156, 3.705, -4.966], [-1.602, 6.429, -4.932], [-1.591, 0.922, -4.89], [0.015, 3.676, -4.867], [1.538, 6.459, -4.813], [-6.377, 3.682, -2.917], [3.188, 3.682, -2.917], [-3.188, 3.682, -2.917], [-1.594, 6.443, -2.917], [-1.594, 0.92, -2.917], [0.0, 3.682, -2.917], [1.594, 6.443, -2.917], [-4.783, 2.761, -2.277], [-3.188, 5.522, -2.277], [-1.594, 2.761, -2.277], [0.0, 5.522, -2.277], [0.0, 0.0, -2.277], [1.594, 2.761, -2.277], [3.188, 5.522, -2.277], [-4.783, 2.761, -0.32], [-3.188, 5.522, -0.32], [-1.594, 2.761, -0.32], [0.0, 5.522, -0.32], [0.0, 0.0, -0.32], [1.594, 2.761, -0.32], [3.188, 5.522, -0.32], [-6.377, 3.682, 0.32], [3.188, 3.682, 0.32], [-3.188, 3.682, 0.32], [-1.594, 6.443, 0.32], [-1.594, 0.92, 0.32], [0.0, 3.682, 0.32], [1.594, 6.443, 0.32], [-6.377, 3.682, 2.277], [3.188, 3.682, 2.277], [-3.188, 3.682, 2.277], [-1.594, 6.443, 2.277], [-1.594, 0.92, 2.277], [0.0, 3.682, 2.277], [1.594, 6.443, 2.277], [-4.783, 2.761, 2.917], [-3.188, 5.522, 2.917], [-1.594, 2.761, 2.917], [0.0, 5.522, 2.917], [0.0, 0.0, 2.917], [1.594, 2.761, 2.917], [3.188, 5.522, 2.917], [-4.773, 2.769, 4.87], [-3.19, 5.513, 4.871], [-1.605, 2.766, 4.871], [-0.006, 5.53, 4.869], [-0.0, 0.002, 4.855], [1.592, 2.756, 4.871], [3.198, 5.522, 4.871], [-6.381, 3.669, 5.506], [3.192, 3.677, 5.502], [-3.188, 3.684, 5.554], [-1.608, 6.455, 5.508], [-1.579, 0.925, 5.508], [-0.006, 3.684, 5.488], [1.598, 6.448, 5.486], [-1.638, 6.476, 7.456], [1.598, 6.472, 7.425], [-0.028, 3.672, 7.428], [-1.546, 0.938, 7.459], [3.212, 3.671, 7.451], [-6.382, 3.636, 7.455], [-3.188, 3.688, 7.549], [-0.023, 5.539, 7.992], [1.588, 2.741, 8.002], [3.21, 5.54, 8.008], [-1.589, 8.283, 8.212], [-3.183, 5.546, 8.19], [-1.577, 2.748, 8.146], [-4.803, 2.753, 8.14], [-0.062, 5.573, 9.88], [1.529, 2.691, 9.896], [3.243, 5.622, 9.904], [-1.569, 2.753, 10.157], [-4.798, 2.71, 10.148], [-3.221, 5.536, 10.444], [-3.197, 3.587, 10.614], [0.044, 3.744, 10.59], [1.584, 6.352, 10.579], [2.96, 3.809, 10.592], [-1.618, 0.894, 10.828], [-6.34, 3.754, 10.824], [-1.403, 6.463, 10.951], [-7.93, 2.775, 10.265], [1.512, 4.657, 11.91], [-1.756, 0.734, 13.006], [-6.478, 3.985, 12.996], [-1.252, 6.578, 13.223], [3.87, 3.411, 13.57], [-4.764, 1.742, 13.607], [-0.577, 3.267, 13.651], [-3.139, 3.766, 14.846], [1.621, 4.664, 14.994], [-3.077, 1.173, 16.403], [-0.941, 5.105, 16.435], [-0.322, 2.046, 16.63], [2.555, 2.214, 16.46], [4.856, 4.255, 16.554], [-5.986, 2.148, 16.638], [-3.114, 3.743, 17.945], [1.647, 4.686, 17.948], [-0.558, 3.366, 19.49], [-4.723, 1.747, 19.498], [-1.858, 0.74, 19.392], [3.924, 3.406, 19.413], [-1.128, 6.39, 19.442], [1.624, 1.409, 19.553], [1.706, 4.667, 20.979], [-3.103, 3.813, 20.978], [-2.977, 1.201, 22.408], [-0.85, 5.128, 22.478], [-0.219, 2.077, 22.366], [2.656, 2.287, 22.564], [4.998, 4.323, 22.2], [-5.89, 2.202, 22.417]]}}], "notes_on_the_results": {"notes": ["in cell 1 one or more of the contact's atoms have at least four N neighbours, as in their nitride, which the mixed layer's thickness can miss; the barrier is that of this reacted interface", "in cell 1 the two interfaces together hold much more N than the semiconductor's formula gives, as the search could add and remove atoms; a real contact with less N to draw on could have another barrier", "in its cell the two crystals have mixed, so the interface isn't abrupt: the barrier there is that of the mixed layer found, and not of the contact's own crystal and face, and the interface energy includes the heat of that reaction, as far as this thin cell and short search let it go", "the search could add or remove atoms at the chemical potentials given, as if from a reservoir, and the interface energy includes what that gained; had the two crystals been their only source, with pure elements left over, the same cells would give 0.86 J/m², or less if those elements reacted in turn"]}, "run_times": ["structure search with the learned potential PET-MAD (159 atoms): 475 s on 16 vCPUs (AMD EPYC).", "r²SCAN relaxation in our DFT code (159 atoms): 214 s on 16 vCPUs (AMD EPYC).", "r²SCAN single point in our DFT code (159 atoms): 1,195 s on 16 vCPUs (Intel Xeon)."]}